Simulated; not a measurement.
{"formula": "Mg3NbPd12", "space_group": "P4/mmm", "property": "orbital make-up of the electronic states", "method": {"name": "r²SCAN, with Löwdin's projections of the states", "program": "our DFT code", "known_error": "In our tests on 61 crystals, our DFT code and VASP agreed within 0.05 eV on a centre and 1 point on a share nine times in ten, but another choice of orbitals often changes a share by 10 to 60% of itself, and typically moves a centre by 0.1 eV, or by 0.3 for an early metal's d and 0.7 for a metal's p."}, "notes": ["Our DFT code projects the states on free atoms' orbitals, made orthogonal by Löwdin's method, and our own script averages over energy, so counts and shares are approximate.", "A shell's centre is the mean energy of the middle 80% of its filled states, over all its element's atoms, and its marks are the means around their 10% and 90% points. Its count includes its share of the bonds, so a formally empty shell has one too.", "Energies are from the Fermi level, and states are counted down to −12 eV, or −17 for Nb 4d. A shell may have gaps between its marks, so its centre is a mean and needn't be a level. Weight in a distant band can pull a mark far out, and the centre too.", "Densities of states are of both spins, and are converged to about 5%, except beside narrow peaks and in dips. Those at the Fermi level are averaged over about 0.1 eV, so beside a steep edge they take in its tail.", "The rest of the states lies in shells that aren't named, such as most elements' outer s, or in no orbital, as between the atoms. Most metals' empty p shells aren't projected on, so their neighbours' counts and shares take in part of that weight."], "values": {"filled_shells": {"Nb 4d": {"electrons_per_atom": 3.9, "centre_eV": -3.21, "lower_mark_eV": -5.3, "upper_mark_eV": -0.5}, "Pd 4d": {"electrons_per_atom": 9.4, "centre_eV": -2.72, "lower_mark_eV": -4.6, "upper_mark_eV": -0.9}}, "states_at_the_fermi_level_per_eV_per_atom": 0.85, "mean_states_per_eV_per_atom_in_ranges_from_the_fermi_level": {"−1.5 to 0 eV": 1.18, "−0.3 to 0 eV": 0.96, "0 to 0.3 eV": 0.52, "0 to 1.5 eV": 0.38}, "shares_at_the_fermi_level_percent": {"Pd 4d": 70, "Nb 4d": 7, "the rest": 23}, "states_at_the_fermi_level_per_eV_per_atom_of_its_element": {"Nb 4d": 0.97, "Pd 4d": 0.79}}, "structure": {"cell": {"a": 3.93, "c": 15.763}, "sites": [["Mg", "1a", 0, 0, 0], ["Mg", "2g", 0, 0, 0.2483], ["Nb", "1b", 0, 0, 0.5], ["Pd", "1c", 0.5, 0.5, 0], ["Pd", "1d", 0.5, 0.5, 0.5], ["Pd", "2h", 0.5, 0.5, 0.2517], ["Pd", "4i", 0, 0.5, 0.125], ["Pd", "4i", 0, 0.5, 0.3785]], "relaxed_in": "r²SCAN", "starting_structure": "a calculated one from the Alexandria database"}, "ground_state": {"method": "r²SCAN", "program": "our DFT code", "energy_above_hull_meV_per_atom": 18, "magnetic_order": "none"}, "notes_on_the_results": {"notes": ["Within 1.5 eV of the Fermi level the density of states, per eV and atom and averaged over about 0.1 eV, is highest (2.06) at the lower end of that range. Within 1.5 eV of the Fermi level it is lowest (0.21) at +0.45 eV."]}, "run_times": {"this_property": ["Our DFT code, r²SCAN single point with density of states (16 atoms, 243 k-points, 1,445-point k-mesh for the density of states): 34 s on 16 vCPUs (Intel Xeon)."]}}